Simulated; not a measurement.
{"formula": "FrRbHgF4", "space_group": "I4mm", "property": "relaxed structure and formation energy", "method": {"name": "r²SCAN", "program": "dft", "known_error": "On oxides and halides in our tests, it missed measured formation enthalpies by 0.07 eV per atom and volumes by 1% on average."}, "notes": ["A learned potential took the relaxation's first steps, and DFT finished it. No distortion of lower symmetry was looked for, except any that an order of spins or orbitals brings, so the crystal may be unstable against one.", "The values with spin–orbit coupling rest on a further run, with no atom moved. All the others leave it out.", "The hull is built from a list of measured and predicted phases of these elements, in the same method. Most of those were relaxed by a learned potential and then loosely by DFT, which in a few left the potential's cell as it was.", "A label such as F1 counts that element's sites, in the structure's order.", "Our list of phases has no other structure of this formula, so none was compared.", "Nearly all the compounds of Fr from which the hull is built are copies of like elements' compounds, so a missing competing phase is likelier than usual.", "Francium has no stable isotope, so this crystal is radioactive.", "The gap of a halide in r²SCAN is typically 25 to 35% too narrow, by our tests.", "With spin–orbit coupling a gap in r²SCAN is usually too narrow, so it needn't be nearer the real one than the gap without."], "values": {"formation_energy_eV_per_atom": -2.365, "energy_above_hull_meV_per_atom": 11, "band_gap_eV": 2.49, "gap_is_direct": false, "least_direct_gap_eV": 3.85, "density_g_per_cm3": 6.33, "volume_Å3_per_atom": 21.92, "magnetic_order": "none", "formation_energy_with_spin_orbit_eV_per_atom": -2.358, "band_gap_with_spin_orbit_eV": 2.38, "least_direct_gap_with_spin_orbit_eV": 3.67, "dimensions_of_bonding": 3, "is_polar": true, "nearest_neighbours_Å": {"Hg–F": 2.23, "Fr–F": 2.87, "Rb–F": 2.9}, "neighbours": {"Fr": "9 F (1 at 2.87, 4 at 3.19 and 4 at 3.28 Å)", "Rb": "9 F (1 at 2.90, 4 at 2.97 and 4 at 3.28 Å)", "Hg": "6 F (1 at 2.23, 1 at 2.25 and 4 at 2.32 Å) [HgF₆ octahedron, angles 86 to 94°]", "F1": "1 Hg at 2.25 Å, 1 Rb at 2.90 Å and 4 Fr at 3.28 Å", "F2": "1 Hg at 2.23 Å, 1 Fr at 2.87 Å and 4 Rb at 3.28 Å", "F3": "2 Hg at 2.32 Å (173° apart), 2 Rb at 2.97 Å and 2 Fr at 3.19 Å"}, "shortest_distances_of_other_pairs_Å": {"Rb–Hg": 3.84, "Fr–Hg": 3.87}, "lowest_mixture_of_other_formulas": [{"formula": "Fr3Hg2F7", "space_group": "I4/mmm", "share_of_atoms": 0.429, "formation_energy_eV_per_atom": -2.283, "structure_is_by_analogy": true}, {"formula": "Rb4HgF6", "space_group": "R-3c", "share_of_atoms": 0.393, "formation_energy_eV_per_atom": -2.569, "structure_is_from": "Alexandria"}, {"formula": "FrHgF3", "space_group": "Pm-3m", "share_of_atoms": 0.179, "formation_energy_eV_per_atom": -2.17, "structure_is_by_analogy": true}], "energy_above_that_mixture_meV_per_atom": 11}, "structure": {"cell": {"a": 4.63, "c": 14.317}, "sites": [["Fr", "2a", 0, 0, 0], ["Rb", "2a", 0, 0, 0.2836], ["Hg", "2a", 0, 0, 0.6436], ["F", "2a", 0, 0, 0.4862], ["F", "2a", 0, 0, 0.7992], ["F", "4b", 0, 0.5, 0.1537]], "relaxed_in": "r²SCAN", "before_relaxation": {"source": "a guess, made by putting other elements into another crystal's structure, with its cell estimated from like compounds, by learned potentials and a fit to DFT's volumes", "space_group": "I4mm", "cell": {"a": 4.67, "c": 14.226}, "sites": [["Fr", "2a", 0, 0, 0], ["Rb", "2a", 0, 0, 0.2827], ["Hg", "2a", 0, 0, 0.6421], ["F", "2a", 0, 0, 0.4821], ["F", "2a", 0, 0, 0.8007], ["F", "4b", 0, 0.5, 0.1496]]}}, "notes_on_the_results": {"notes": ["Through its 6 F, Hg shares corners with 4 Hg (Hg–F–Hg 173°). That count leaves out Fr and Rb.", "The formation energy is relative to bcc Fr (a calculated form, as the solid has never been made), bcc Rb, solid Hg and F₂ molecules.", "The relaxed crystal is itself among the listed phases, one built by analogy with a form of CsRbHgF₄.", "No moments survive from a start with parallel spins.", "The band gap is indirect, from the zone-boundary point k = (0.5, 0.5, 0) to Γ. The least direct gap lies at a point near k = (0.2, 0, 0). Here k is in the reciprocal axes of the conventional cell."]}, "run_times": {"relaxation_and_ground_state": ["The learned potential PET-MAD, first guess at the structure, which DFT may not use (7 atoms): 10 s on 4 vCPUs (AMD EPYC).", "r²SCAN single point, 3 runs (7 atoms): from 11 s (36 k-points) to 21 s (75 k-points, spin-polarised) on 4 vCPUs (Intel Xeon), summing to 47 s.", "r²SCAN relaxation (7 atoms, 75 k-points, 8 steps): 74 s on 4 vCPUs (Intel Xeon).", "r²SCAN single point with band energies, 2 runs (7 atoms, 75 k-points): 14 s (bands at 14 k-points) and 26 s (bands at 55 k-points) on 4 vCPUs (Intel Xeon).", "r²SCAN+SOC single point with band energies (7 atoms, 36 k-points, bands at 10 k-points): 49 s on 4 vCPUs (Intel Xeon).", "r²SCAN+SOC single point with band energies (7 atoms, 36 k-points, with a search for the band edges over many further k-points): 93 s on 16 vCPUs (Intel Xeon).", "Together these used 39 vCPU-minutes."]}}